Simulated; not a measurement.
{"formula": "ScIrSi", "space_group": "Pnma", "property": "electric field gradients and quadrupole couplings", "method": {"name": "r²SCAN", "program": "dft", "known_error": "These runs use's own PAW data, which differ from the ground state's."}, "notes": ["The gradients are for atoms at rest. Vzz is the tensor's principal value of largest size. A coupling is the size of eQVzz/h, for the isotope's tabulated quadrupole moment Q (Stone, IAEA, INDC(NDS)-0833, 2021).", "Spin–orbit coupling is left out, which can move the gradients at and beside Ir. In our tests it moved some heavy elements' by next to nothing, and Bi's in Bi₂Se₃ by over half."], "caution": "Some of these results are doubtful; see the notes after them.", "structure": {"cell": {"a": 6.472, "b": 4.058, "c": 7.268}, "sites": [["Sc", "4c", 0.0095, 0.25, 0.1867], ["Ir", "4c", 0.1601, 0.25, 0.5602], ["Si", "4c", 0.2904, 0.25, 0.8797]], "relaxed_in": "r²SCAN", "starting_structure": "a calculated one from the Materials Project"}, "values": {"sites": {"Sc": {"Vzz_1e21_V_per_m2": -1.88, "asymmetry": 0.05, "isotope": "45Sc", "quadrupole_coupling_size_MHz": 10.0, "highest_NQR_line_MHz": 2.14}, "Ir": {"Vzz_1e21_V_per_m2": -16.4, "asymmetry": 0.54, "Vzz_axis": "at 56° to its shortest bond (to Si)", "isotope": "191Ir", "quadrupole_coupling_size_MHz": 323, "highest_NQR_line_MHz": 169}, "Si": {"Vzz_1e21_V_per_m2": 2.48, "asymmetry": 0.1}}}, "ground_state": {"method": "r²SCAN", "program": "dft", "energy_above_hull_meV_per_atom": 0, "magnetic_order": "none"}, "notes_on_the_results": {"notes": ["By Löwdin's projections in the DFT code, Ir's d orbitals hold 8.09 electrons, and dxy + dx²−y² − (dxz + dyz)/2 − dz² is −0.03, with z along the axis of Vzz. These counts move charge from anions to cations, so they compare only between sites with like neighbours, and to about 0.03 electron. A positive imbalance makes Vzz more positive, but uneven p orbitals, which aren't counted, often outweigh it.", "The gradient at Ir is less sure than the known error says.", "At Sc and Si, a coarser mesh of k-points may change the gradient by up to a quarter, or by 0.04 × 10²¹ V/m² where it is small."]}, "run_times": {"this_property": ["r²SCAN single point with electric field gradients (12 atoms, 924 k-points): 90 s on 4 vCPUs (Intel Xeon).", "r²SCAN single point with electric field gradients on a coarser k-mesh as a check (12 atoms, 450 k-points): 47 s on 4 vCPUs (Intel Xeon).", "r²SCAN single point (12 atoms, 450 k-points): 14 s on 4 vCPUs (AMD EPYC).", "Together these used 10 vCPU-minutes."]}}